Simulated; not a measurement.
{"material": "amorphous SiO₂/largely crystalline HfO₂ with an oxide layer of 50% Dy and 50% Ra", "family": "dipole layers between amorphous silica and largely crystalline hafnia", "design": {"dopant": "Dy", "codopant": "Ra", "share": 50}, "added_cations_1e14_per_cm2": {"Dy": 3.63, "Ra": 3.63}, "method": "Learned potentials made this structure. NEP89 quenched the two films, and PET-MAD relaxed them, and then, with every mass set to 25 u, melted the middle of the stack at 5000 K, held it at 3200 K for 4.5 ps, cooled it to 1400 K in 9 ps and then to 100 K, and relaxed it. r²SCAN in our DFT code at 500 eV (PAW, Γ point, dipole correction) then relaxed it for up to 12 steps, towards 0.12 eV/Å. Atoms tagged 0 stayed where the potentials put them, and those tagged 2 moved as one body. The undoped stacks' and crystalline oxides' values were calculated beforehand in our DFT code, with the same PAW files. A threshold shift is the vacuum step of a blank, which is the same stack with a layer of HfO₂, less this stack's. The learned potential is poor for open 4f shells, so it melted Y in place of Dy, and only the DFT relaxation tells the two apart. There Dy is trivalent, with its 4f electrons held in the core, so their levels are left out of the gap.", "check_against_measurements": "This method missed its check: for six elements, differences between mean shifts were 0.32 V off, where 0.25 was allowed and predicting no change gives 0.44. That supports a large change's direction, and not its size. The other quantities are unchecked. Measured with Dy alone, in other stacks: about −0.25 V from a 1 nm cap, of which an unknown share reached the interface (Van Elshocht et al., Journal of Vacuum Science and Technology B 27, 209, 2009). No measured shift was compared for Ra.", "limits": "There is no silicon channel, gate metal or fixed charge, and the layer was put at the interface by hand. The potentials have no explicit long-range electrostatics. PET-MAD's energies favour large dipoles more than r²SCAN's do, so it probably exaggerates differences between layers. The slab's free faces can set its gap. The melt's height is fixed by an assumed volume for each oxide, which the added thickness mostly repeats.", "note": "This is one small glass. Its step scatters from glass to glass by 0.6 to 1.2 V, depending on the layer, so only the mean of many is a prediction. A state's shares are as our DFT code divides it among the atoms, and another division would give other shares.", "caution": "Some of these results are doubtful; see the notes after them.", "zero_of_the_shifts": "The blank only adds HfO₂ to HfO₂, which should shift nothing, yet its vacuum step lies 0.26 ± 0.05 V from that of the stack with no layer, for an unknown cause. So the zero of these shifts is unsure by about that much, and those from the blank were mostly more negative than the measured ones.", "threshold_shift_of_all_cells_V": {"mean": -0.805, "standard_error": 0.084, "cells": 126, "mean_from_the_stack_with_no_layer": -0.534}, "r2SCAN": {"vacuum_step_hafnia_less_silica_eV": -1.056, "slab_gap_eV": 3.703, "highest_filled_state_shares": {"O": 0.93, "Si": 0.0, "Hf": 0.0, "Ra": 0.05, "Dy": 0.02}, "lowest_empty_state_shares": {"O": 0.4, "Si": 0.0, "Hf": 0.59, "Ra": 0.0, "Dy": 0.0}, "threshold_shift_V": -0.57, "largest_force_left_eV_per_angstrom": 0.052, "dopants": {"Dy": {"effective_coordination_number": 5.55, "oxygen_bond_angstrom": 2.281, "share_of_its_oxygens_on_Si": 0.25, "share_of_its_oxygens_on_Hf": 0.62}, "Ra": {"effective_coordination_number": 6.47, "oxygen_bond_angstrom": 2.835, "share_of_its_oxygens_on_Si": 0.26, "share_of_its_oxygens_on_Hf": 0.74}}, "Si_O_Si_bridges": 44, "oxygens_on_one_Si": 8, "O_O_bonds": 0}, "structure_from_the_learned_potentials": {"cell_angstrom": [10.5, 10.5, 30.0], "elements": "O Si O O O O O O O O O O O Si Si Si O O Si Si O O O O Si Si O Si Si O Si O Si O O O O Si O Si Si O O O Si O O O O O Si O O O O O O O Si O Si O Si O O Si Si Si Si O O O O Hf O O O Hf O O O Hf O O Hf O O Hf Hf O O Hf O O O O Hf O O O O Hf Hf O Hf O Hf Hf O Hf O O O Hf O O Hf O O Hf O O O Hf Hf O Hf O O O O Hf Hf O O Hf O O O O O Hf O O O Ra O O O O Dy O Dy Ra Dy O O O Ra O Dy Ra", "tags": "100110001110111100110010000011100110110001111101011010011110000111001100121121222111221122211111122121222221211212221121221121112212211221112221111111111111111111", "positions_angstrom": [[8.925, 8.085, 12.639], [8.002, 7.991, 6.223], [7.133, 3.147, 7.594], [7.784, 6.675, 9.7], [2.508, 5.952, 11.106], [8.863, 3.274, 5.686], [6.727, 7.056, 5.836], [1.797, 2.548, 8.673], [6.52, 3.928, 13.326], [2.101, 5.352, 13.836], [2.94, 8.229, 9.951], [3.029, 1.208, 6.759], [0.497, 9.576, 11.937], [8.828, 7.817, 14.243], [10.384, 2.744, 12.055], [5.12, 0.056, 12.529], [7.755, 9.486, 5.561], [6.931, 1.698, 5.337], [5.853, 4.96, 12.278], [5.147, 7.536, 13.519], [6.109, 5.636, 7.969], [7.339, 0.576, 7.697], [0.05, 3.688, 13.316], [2.779, 5.827, 8.575], [5.842, 5.8, 6.382], [6.678, 1.872, 8.464], [9.803, 2.257, 8.142], [6.895, 0.259, 6.139], [3.7, 9.649, 9.907], [6.458, 1.063, 12.501], [3.036, 5.787, 12.632], [10.271, 7.116, 8.354], [10.006, 3.238, 6.823], [2.6, 0.19, 10.512], [2.176, 4.442, 17.178], [5.298, 10.439, 6.141], [6.355, 4.777, 10.717], [7.702, 1.311, 11.468], [10.113, 4.796, 7.269], [2.876, 5.554, 6.975], [8.895, 7.682, 9.012], [7.169, 1.84, 10.023], [5.27, 7.291, 15.11], [4.896, 9.976, 10.998], [9.454, 9.162, 11.6], [8.77, 2.344, 12.172], [8.03, 8.326, 7.808], [4.258, 4.711, 12.483], [1.516, 6.285, 6.39], [5.388, 9.168, 13.405], [1.162, 0.343, 11.197], [4.183, 9.732, 8.306], [8.448, 10.408, 11.489], [0.881, 2.665, 6.174], [4.234, 6.1, 6.251], [9.489, 8.623, 10.114], [10.13, 8.327, 15.024], [3.622, 7.276, 13.035], [3.296, 6.654, 9.868], [3.01, 3.944, 6.781], [10.464, 6.344, 6.93], [6.355, 4.455, 5.567], [4.367, 0.51, 7.344], [1.019, 1.575, 12.266], [0.2, 0.788, 9.966], [6.33, 5.952, 9.552], [2.219, 2.569, 7.093], [7.271, 3.165, 5.981], [0.358, 2.266, 9.337], [4.933, 6.714, 9.954], [9.401, 7.14, 5.924], [5.075, 1.674, 8.247], [7.446, 2.17, 20.995], [9.21, 10.089, 24.235], [2.199, 7.157, 18.936], [0.488, 2.157, 21.039], [5.71, 8.625, 22.842], [7.263, 8.572, 19.459], [2.21, 0.848, 22.655], [2.21, 3.374, 22.843], [7.46, 0.882, 24.611], [5.897, 9.102, 15.918], [3.971, 1.702, 20.995], [7.154, 8.917, 17.479], [7.459, 7.507, 23.131], [3.958, 6.133, 24.603], [5.385, 9.605, 19.817], [5.607, 5.771, 20.476], [2.21, 10.09, 24.236], [3.961, 8.941, 24.663], [9.208, 0.843, 22.652], [5.792, 0.919, 20.495], [8.828, 4.825, 18.652], [7.443, 7.269, 21.003], [0.204, 10.281, 20.169], [3.966, 7.222, 20.975], [7.417, 3.408, 19.25], [3.96, 0.883, 24.606], [2.21, 8.623, 22.844], [5.679, 0.51, 15.669], [5.71, 6.099, 22.65], [2.153, 5.884, 20.562], [3.96, 2.258, 23.136], [9.21, 3.368, 22.847], [5.71, 4.842, 24.232], [7.457, 3.693, 24.662], [3.958, 7.509, 23.133], [9.225, 5.967, 20.408], [7.459, 8.941, 24.658], [5.603, 2.274, 14.673], [7.421, 4.776, 20.749], [0.461, 3.69, 24.662], [0.475, 7.273, 21.002], [5.711, 10.092, 24.235], [9.211, 8.62, 22.844], [0.457, 6.131, 24.612], [9.284, 1.112, 20.545], [2.59, 9.727, 19.609], [9.213, 6.092, 22.651], [2.112, 1.036, 20.44], [2.204, 6.097, 22.653], [3.96, 3.692, 24.661], [0.515, 4.877, 20.042], [0.647, 8.586, 19.246], [0.459, 7.503, 23.137], [0.736, 9.22, 17.432], [3.974, 8.325, 19.116], [7.614, 8.712, 14.887], [0.46, 8.94, 24.663], [7.459, 6.134, 24.603], [7.365, 2.742, 15.505], [2.209, 4.841, 24.235], [7.459, 2.255, 23.137], [7.771, 10.279, 20.265], [3.791, 4.762, 20.127], [0.46, 2.255, 23.136], [5.71, 3.375, 22.841], [9.202, 7.639, 19.091], [2.322, 2.093, 18.78], [9.051, 2.122, 18.802], [5.712, 0.849, 22.654], [9.21, 4.84, 24.235], [0.458, 0.88, 24.607], [5.827, 2.047, 18.871], [4.142, 2.903, 15.839], [1.547, 6.968, 15.948], [5.731, 7.157, 19.017], [6.119, 6.545, 12.678], [10.181, 4.462, 15.996], [4.205, 1.038, 13.408], [0.265, 3.583, 17.998], [5.937, 4.633, 18.59], [8.642, 4.074, 14.325], [2.788, 0.468, 16.58], [1.544, 3.587, 15.097], [8.503, 6.236, 14.443], [4.239, 8.76, 17.175], [0.722, 1.919, 16.244], [7.406, 6.151, 16.833], [0.084, 3.323, 10.547], [3.966, 3.549, 18.128], [9.168, 0.197, 16.369]]}, "structure_after_r2SCAN": {"cell_angstrom": [10.5, 10.5, 30.0], "elements": "O Si O O O O O O O O O O O Si Si Si O O Si Si O O O O Si Si O Si Si O Si O Si O O O O Si O Si Si O O O Si O O O O O Si O O O O O O O Si O Si O Si O O Si Si Si Si O O O O Hf O O O Hf O O O Hf O O Hf O O Hf Hf O O Hf O O O O Hf O O O O Hf Hf O Hf O Hf Hf O Hf O O O Hf O O Hf O O Hf O O O Hf Hf O Hf O O O O Hf Hf O O Hf O O O O O Hf O O O Ra O O O O Dy O Dy Ra Dy O O O Ra O Dy Ra", "tags": "100110001110111100110010000011100110110001111101011010011110000111001100121121222111221122211111122121222221211212221121221121112212211221112221111111111111111111", "positions_angstrom": [[8.938, 8.006, 12.475], [8.002, 7.991, 6.223], [7.133, 3.147, 7.594], [7.805, 6.665, 9.7], [2.538, 5.951, 11.08], [8.863, 3.274, 5.686], [6.727, 7.056, 5.836], [1.797, 2.548, 8.673], [6.599, 3.873, 13.226], [2.178, 5.401, 13.767], [2.958, 8.228, 9.934], [3.029, 1.208, 6.759], [0.564, 9.47, 11.827], [8.963, 7.757, 14.094], [10.432, 2.713, 12.047], [5.166, 0.031, 12.496], [7.755, 9.486, 5.561], [6.931, 1.698, 5.337], [5.927, 4.922, 12.214], [5.288, 7.508, 13.444], [6.109, 5.636, 7.969], [7.339, 0.576, 7.697], [0.17, 3.655, 13.286], [2.779, 5.827, 8.575], [5.842, 5.8, 6.382], [6.678, 1.872, 8.464], [9.803, 2.257, 8.142], [6.895, 0.259, 6.139], [3.73, 9.641, 9.903], [6.481, 1.08, 12.469], [3.125, 5.799, 12.58], [10.271, 7.116, 8.354], [10.006, 3.238, 6.823], [2.642, 0.196, 10.491], [2.312, 4.542, 17.059], [5.298, 10.439, 6.141], [6.384, 4.724, 10.639], [7.749, 1.333, 11.475], [10.113, 4.796, 7.269], [2.876, 5.554, 6.975], [8.895, 7.682, 9.012], [7.212, 1.812, 10.01], [5.404, 7.266, 15.03], [4.948, 9.961, 10.954], [9.487, 9.152, 11.542], [8.795, 2.399, 12.165], [8.03, 8.326, 7.808], [4.33, 4.707, 12.419], [1.516, 6.285, 6.39], [5.543, 9.134, 13.308], [1.186, 0.286, 11.145], [4.183, 9.732, 8.306], [8.564, 10.469, 11.612], [0.881, 2.665, 6.174], [4.234, 6.1, 6.251], [9.403, 8.77, 10.007], [10.323, 8.252, 14.753], [3.755, 7.278, 12.956], [3.32, 6.656, 9.855], [3.01, 3.944, 6.781], [10.464, 6.344, 6.93], [6.355, 4.455, 5.567], [4.367, 0.51, 7.344], [0.982, 1.473, 12.247], [0.24, 0.745, 9.907], [6.348, 5.947, 9.544], [2.219, 2.569, 7.093], [7.271, 3.165, 5.981], [0.367, 2.239, 9.326], [4.956, 6.714, 9.943], [9.401, 7.14, 5.924], [5.075, 1.674, 8.247], [7.577, 2.228, 20.831], [9.342, 10.136, 24.057], [2.34, 7.223, 18.749], [0.61, 2.204, 20.864], [5.841, 8.672, 22.664], [7.395, 8.634, 19.309], [2.342, 0.895, 22.477], [2.342, 3.42, 22.666], [7.592, 0.929, 24.433], [6.065, 9.104, 15.812], [4.099, 1.75, 20.829], [7.324, 9.034, 17.356], [7.591, 7.553, 22.954], [4.09, 6.18, 24.425], [5.512, 9.655, 19.67], [5.746, 5.826, 20.285], [2.342, 10.137, 24.059], [4.093, 8.988, 24.485], [9.34, 0.889, 22.474], [5.925, 0.966, 20.33], [8.991, 4.831, 18.555], [7.562, 7.31, 20.843], [0.335, 10.332, 19.99], [4.097, 7.284, 20.803], [7.538, 3.448, 19.095], [4.092, 0.93, 24.429], [2.342, 8.67, 22.666], [5.881, 0.496, 15.492], [5.842, 6.146, 22.472], [2.294, 5.953, 20.373], [4.092, 2.305, 22.958], [9.342, 3.415, 22.669], [5.842, 4.889, 24.054], [7.589, 3.739, 24.484], [4.09, 7.556, 22.956], [9.367, 6.005, 20.246], [7.591, 8.987, 24.48], [5.745, 2.29, 14.596], [7.539, 4.818, 20.605], [0.593, 3.736, 24.484], [0.62, 7.328, 20.838], [5.843, 10.138, 24.057], [9.343, 8.666, 22.666], [0.589, 6.178, 24.434], [9.412, 1.146, 20.357], [2.714, 9.788, 19.411], [9.345, 6.139, 22.473], [2.24, 1.088, 20.246], [2.336, 6.144, 22.475], [4.092, 3.739, 24.483], [0.664, 4.931, 19.909], [0.782, 8.642, 19.061], [0.591, 7.55, 22.959], [0.807, 9.256, 17.263], [4.111, 8.394, 18.943], [7.775, 8.66, 14.78], [0.592, 8.986, 24.485], [7.591, 6.18, 24.425], [7.454, 2.792, 15.462], [2.341, 4.888, 24.057], [7.59, 2.302, 22.959], [7.884, 10.323, 20.161], [3.925, 4.82, 19.975], [0.592, 2.301, 22.958], [5.842, 3.422, 22.663], [9.323, 7.662, 18.95], [2.446, 2.156, 18.616], [9.157, 2.139, 18.63], [5.844, 0.896, 22.477], [9.342, 4.887, 24.057], [0.59, 0.927, 24.429], [5.953, 2.089, 18.722], [4.281, 2.935, 15.735], [1.928, 7.154, 15.803], [5.874, 7.223, 18.838], [6.223, 6.502, 12.579], [10.252, 4.513, 15.925], [4.205, 0.954, 13.367], [0.391, 3.6, 17.875], [6.066, 4.683, 18.442], [8.772, 4.088, 14.285], [2.867, 0.486, 16.347], [1.656, 3.696, 15.076], [8.566, 6.199, 14.281], [4.354, 8.818, 17.008], [0.821, 2.017, 16.168], [7.675, 6.212, 16.748], [0.12, 3.284, 10.539], [4.084, 3.592, 17.982], [9.313, 0.234, 16.088]]}, "notes_on_the_results": {"known_limit": "Where our DFT code holds a lanthanide's 4f shell in the core, it uses pslibrary's PAW files with an added f projector. That projector was set by agreement with VASP, so a repeat in VASP isn't wholly independent. "}, "run_times": ["melt and quench of 2 cells with the learned potential PET-MAD, 64 runs (162 atoms): 3,016 to 5,166 s each on 4 vCPUs (AMD EPYC, Intel Xeon).", "r²SCAN relaxation in our DFT code, 126 runs (162 atoms): 286 to 3,027 s each on 16 vCPUs (AMD EPYC, Intel Xeon).", "HSE06 single point in our DFT code, 4 runs (162 atoms): 567 to 840 s each on 16 vCPUs (AMD EPYC)."]}